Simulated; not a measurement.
{"film": "W", "face": "W(110)", "precursor": "WCl5", "co_reactants": ["(CH3)3CNH2"], "about": "A calculated cycle of thermal atomic layer deposition (ALD), in growth on one face of the film itself, so it says nothing of nucleation on another material. Its values are calculated, and use a measurement only where they say so. The precursor and the process may never have been tried, and volatility wasn't calculated. * marks an adsorbed species, (g) a gas and (s) a solid. Formulas show which atoms are joined, and no multiple bonds.", "caveat": "In rev-vdW-DF2's tests of this slab with Cl, CO and an adatom, a finer k-mesh than the energies' moved an energy of adsorption by up to 0.04 eV (2.1%), a wider cell (where the site was the same) by 0.010 eV (0.5%), and more held layers by 0.02 eV (0.8%), where the percentages are of those energies' mean size.", "series": ["Thermal ALD on W(110) with (CH3)3CNH2, in which the metal's precursor changes", "Thermal ALD on W(110) from WCl5, in which the co-reactant changes", "Thermal ALD from WCl5 and (CH3)3CNH2, in which the film or its face changes"], "conditions": "WCl5 at 10 Pa for 2 s, then (CH3)3CNH2 at 100 Pa for 10 s, each followed by 5 s in vacuum.", "method": {"slab": "The slab was cut from the crystal at rev-vdW-DF2's lattice (a = 3.172 Å), and is 6.7 Å thick, with its lowest 50% of atoms held.", "dft": "Plane-wave PAW DFT in our DFT code. Each adsorbed fragment and each step was calculated alone on a slab about 11 to 14 Å wide. Learned potentials proposed poses and paths, and rev-vdW-DF2 gave the structures and the adsorbates' harmonic vibrations. r²SCAN+rVV10, optB88-vdW and RPBE are single points on those. optB88-vdW is close kin to rev-vdW-DF2, so their agreement shows little. RPBE has no dispersion, and can leave a molecule unbound on those structures, which acts as a false barrier to its landing, so its kinetics means little for bulky precursors.", "network": "The steps were listed by rule: the loss of each ligand, the scissions of small fragments, chosen transfers of H and of ligands, and the ways to volatile products. A step outside that list may be faster. A metal complex or silane that any of our cycles doses is taken only in the pose in which it lands, even where a step makes it on the face. Some have a form that is lower by 0.2 to about 2 eV, so such a step can be far too slow. A larger ligand breaks down only by the one or two routes that a rough search with the learned potential PET-MAD found easiest, and takes H in one order. That choice matters: for one Ru precursor, adding other cycles' carbon fragments cut the growth 7 to 600 times, and the precursor's own deposition thousands of times.", "rates": "Harmonic transition-state theory, on the adsorbates' own modes less a saddle's lowest, with those under 50 cm⁻¹ raised to that, and ideal gases with their full entropy. There's no tunnelling, and equivalent paths count once. Diffusion and a molecule's landing in its adsorbed state are assumed to have no barrier. An atom joins or leaves a solid, with no barrier, as a bare adatom. On a flat face a lone one usually lies well above the solid, so the last ligand may leave more easily at a real step or island. A metal atom can also do so with one of the face's O, as at a kink, and in a further run with one halogen. Either can give etching, which may or may not be real. Where DFT's layers of a compound film's own elements, or of Al or Zn, gather into islands, atoms also pass straight between those and the solids, which can speed etching as well as growth, though a step's values are a lone adatom's. Other atoms first have to leave theirs.", "simulation": "Our own mean-field rate equations, with 15 sites a nm² and nothing fitted to measurements, ran from the clean face for up to 100 cycles. Residues can go on building up for thousands, so even a growth that isn't marked as still changing may later fall, or stop. By-products never return, one with a metal, Si or B but no C or H leaves no faster than its vapour pressure in that functional allows (where it isn't also a reactant, and the calculated solids and 100 Pa of O2 can make it up; RPBE's is often many powers of ten above the others', and can give false etching), and the face keeps its structure. In a cycle, residues stay on top and block the face, and a solid that their chemical potentials favour is only noted. The precursor was also run by itself, on the steps that all its cycles on this face share, and once more with its metal's carbides, nitrides, oxides and phosphides free to grow and one atomic layer of the film within reach. Any carbon of its own can also become graphite, with no barrier, in a third such run, and in no other. In those three its own O, and its N except on a nitride, are crowded as its other fragments are. No other solid has a surface of its own, so the model can miss the growth of an oxide that ends a real window. The cycles ended sooner only where they repeated exactly, or were very slow to integrate. Any others are marked as still changing if their deposit varied by over 5% plus 0.005 atoms a nm² in the last 30, unless they swing. A swing's mean can depend on the time steps. Bare foreign adatoms that are under 1e-20 a site name no solid, unless the face also holds islands of them, or bare carbon chains.", "crowding": "A fragment's binding weakens as in DFT's layers of it, or of one with the same two or more atoms other than H, and steeply beyond the densest, which a small cell can make too sharp for a large ligand. Any other, and NH3, is raised by the layer's spreading pressure times its van der Waals footprint, and if it's volatile by at most its binding. Any attraction in DFT's layers is left out, unless single atoms gather into islands. A gas with a calculated vapour pressure counts as volatile above 1e-4 Pa, a sharp switch that can itself start or stop the growth. Only this cycle's own layers lend their curves, so another cycle on this face may crowd the same fragment differently. A molecule that may lie on top of the layer takes almost no room, so one that evaporates slowly can pile up past a layer. A metal complex's saddle is raised as its reactants are, and any other by the mean of its two sides. There are no hydrogen bonds between unlike species, so NH3 and H2O are hindered too much. In 5678 of our rev-vdW-DF2 calculations of a fragment or a saddle in a layer of another, made after this rule was chosen, the mean rise was 0.52 eV, and 0.80 eV by this rule, whose mean error was 0.50 eV (77% of the rises' mean size). 40% of those layers were of O, CO, Cl or F, and 75% on pure metals. A full layer can jam, since a step's products need their whole size in it, which can give a false lack of growth. Growth can be very sensitive to those sizes: making one residue 7% smaller cut one cycle's a hundredfold, and giving fragments that differ only in H their own sizes, in place of one, moved some onsets by over 200 K, in several functionals alike. The model also assumes that H crowds only H, that bare metal atoms crowd only each other, that a co-reactant's own O, N, halogen, Si, B, Al or Zn species crowd only each other (but for O beside a halide or oxide precursor), and that all the rest crowd each other. In DFT's layers those groups do crowd each other. The assumption stands in for a real layer's defects and for reactions on top of it, so the groups' amounts can add up to more than a real face holds. One further run has a single group. Where a layer was calculated in two cells, and its lone fragment binds more strongly in the wider one than in the narrower, that gain is left out, as is any smaller repulsion."}, "checks_against_measurements": ["This model missed our pass mark against published processes (70% of each outcome right, and temperatures within 50 K, better than guessing their median and 75% in order). So did an earlier version, whose cases guided its changes. It ran at its own doses, on flat faces, and is fitted to no case, but wasn't built blind to any. Growth counted, self-limited or not, at any temperature that the paper tried, unless one foreign solid stayed favoured. The figures are rev-vdW-DF2's. Its new cases are too few for a pass. Of 6 processes that grew the metal, it grew it in 3, but all of those are just old cases with one more dose. In 6 that grew an oxide or a nitride, it grew no metal, but nothing else either. For 7 precursors, its temperatures of decomposition were a mean 219 K from the published ones (42% of the absolute temperature; +162 K with its sign), or 120 K (23%; +40 K) if their carbon can become graphite, against 85 K for guessing their median. Many of the published ones are only upper bounds, and one is disputed. On the old cases, which are no test of the changes, it grew the metal in 19 of the 24 that did (RPBE in 4, and rev-vdW-DF2 in 2 if every adsorbate crowds every other), and wrongly in 3 of the 11 that didn't. It was off by 78 K (16%; +58 K) in 18 lowest reported temperatures of growth, against 47 K for guessing, and by 267 K (50%; +255 K) in 8 of decomposition, or 126 K (24%; +37 K) with graphite, against 86 K. Temperatures outside 50 to 650 °C count as those ends, and without graphite 9 of the 15 precursors didn't decompose below 650 °C. Most of the processes that grew the metal burn the ligands of Ru, Rh or Ir, and none confirms the model's growth from a chloride, or of a silicide or an aluminide.", "The model also missed our pass mark on published processes for Co, Cu, Ni, Pt, W and four nitrides, with no silicide or aluminide among them. They were listed beforehand, but the model was then changed after runs on closely related cycles, and a few weren't calculated. In rev-vdW-DF2 it grew the metal in 13 of 15 that did (7 if every adsorbate crowds every other, and 4 in RPBE), though two of those were only a Cu precursor's own decomposition. The count stayed at 13 until more of nitrogen's steps were added, which made it 14, but that came after these results had been seen, so the gain is no test. It grew the metal in just 2 of 12 more that had been set aside as poorer tests. It grew a conducting nitride in 2 of 10 that did, and only from 450 °C. Of 28 that gave an oxide, another nitride or nothing, it wrongly grew the conductor in 11 (4 with that crowding), and nothing in 14. With O₂ or O₃ as the only co-reactant, all 12 processes of Co, Cu, Ni and W really gave oxides, but it gave the metal in 7. It was off by a mean 122 K (23% of the absolute temperature; +89 K with its sign) in 11 lowest reported temperatures of growth, most of all on the nitrides, against 79 K for guessing their median. In 11 temperatures of decomposition, many only bounds and none on Cu or Ni, it was off by 264 K (51%; +264 K), or 135 K (26%; +84 K) with graphite, against 66 K. Those figures count as 650 °C the 2 that didn't grow below that, and the 7 that didn't decompose (1 with graphite).", "Against the tabulated enthalpies of 26 whole reactions of 12 precursors (halides, carbonyls and RuO₄), for each molecule of precursor, the mean absolute error was 1.57 eV (47% of the mean size) in rev-vdW-DF2, 1.59 (47%) in r²SCAN+rVV10, 1.94 (57%) in optB88-vdW and 1.76 (52%) in RPBE. Every one was too far uphill in every method, so the methods' spread doesn't show this error. VASP repeated three of them in all but RPBE, and was a further 0.05 to 0.36 eV uphill (2% to 13% of the error). In rev-vdW-DF2, 93 differences between them of over 0.3 eV (5.1 on average) were 15% off, and 95% had the right sign. So rev-vdW-DF2 missed our pass mark (0.5 eV and 15%). For 3 that burn two precursors' ligands, the mean absolute error was 5.53 eV (8.9% of the mean size) in rev-vdW-DF2, 4.46 (7.1%) in r²SCAN+rVV10, 5.67 (9.1%) in optB88-vdW and 4.88 (7.8%) in RPBE. So rev-vdW-DF2 missed our pass mark (the same).", "Against 15 barriers of small molecules on Ru, Rh, Ir and NiAl, derived from measurements (three are those of functionals that match molecular beams, one of them RPBE), the mean absolute error was 0.41 eV (46% of the mean size) in rev-vdW-DF2, 0.50 (55%) in r²SCAN+rVV10, 0.35 (39%) in optB88-vdW and 0.16 (18%) in RPBE. On average rev-vdW-DF2 put the 7 from the gas 0.56 eV (77%) too low, the 5 splittings on the surface 0.29 eV (31%) too low and the 3 recombinations 0.28 eV (22%) too high. In rev-vdW-DF2, 29 differences between them of over 0.2 eV (0.87 on average) were 58% off, and 86% had the right sign. So rev-vdW-DF2 missed our pass mark (0.2 eV and 25%, with differences under 50% off and 85% right in sign). RPBE met it. Trends between faces are barely tested. No measured case had a halogen, a precursor or a large ligand, or was on Mo or a silicide.", "Against 9 binding energies of H, O and small molecules on Ru, Rh and Ir, derived from measurements, the mean absolute error was 0.33 eV (29% of the mean size) in rev-vdW-DF2, 0.49 (43%) in r²SCAN+rVV10, 0.33 (29%) in optB88-vdW and 0.29 (25%) in RPBE. In rev-vdW-DF2, all of them were too strong. RPBE's error is mostly that of NH₃ and two alkanes, which it binds too weakly or not at all. In rev-vdW-DF2, 7 differences between them of over 0.2 eV (0.61 on average) were 25% off, and 100% had the right sign. So rev-vdW-DF2 missed our pass mark (0.2 eV and 25%, with differences under 50% off and 85% right in sign). Trends between faces are barely tested. No measured case had a halogen, a precursor or a large ligand, or was on Mo or a compound."], "this_network": {"fragments": 66, "steps": {"with a saddle": 96, "with an estimated top": 6, "dropped, since a fragment of theirs falls apart by itself": 1}, "layers": 12}, "how_steps_are_given": "Each functional's list is the reaction energy and the barrier (electronic, in eV), and log10 of the rate constant per second at 200, 300 and 400 °C. All are for the bare face, and count from reactants that lie apart, so crowding changes them. A rate is the constant times each reactant's coverage, and a landing's is for one site at its dose's pressure. The bonds and the prefactor are rev-vdW-DF2's, and the prefactor goes with the electronic barrier at 300 °C. The lists of fastest steps rank only scissions, chosen transfers and desorption, and not additions or most other reverse steps, which may be faster.", "cycle": {"simulation": "rev-vdW-DF2's at 400 °C", "outcome": "no growth of W", "route": "A closed route for one unit of film, which doesn't run at any useful rate. It's pieced together from the commonest steps in any of that simulation's cycles, with a preference for taking up a co-reactant and for ordinary by-products.", "net": {"reaction": "WCl5(g) + 5/6 (CH3)3CNH2(g) → W(s) + 5/6 CH3CCH(g) + 5/6 HCN(g) + 5 HCl(g)", "electronic energy, and free energy at 200, 300 and 400 °C with each gas at 1 bar, in eV": {"rev-vdW-DF2": [5.24, 1.33, 0.66, -0.03], "r²SCAN+rVV10": [5.73, 1.82, 1.14, 0.46], "optB88-vdW": [5.46, 1.55, 0.87, 0.19], "RPBE": [4.57, 0.66, -0.02, -0.7]}, "agreement": "The functionals disagree on the sign at 300 °C, where they differ by up to 1.16 eV, or 172% of its mean size.", "by_other_methods": {"about": "Enthalpy at 298 K, partly from measurement. The gases and the solid's free atoms are in each method, in Gaussians, with rev-vdW-DF2's vibrations. The atoms condense by their elements' measured enthalpies of sublimation (CRC Handbook, 2000), and a compound forms from its elements in rev-vdW-DF2. It has no spin–orbit coupling, whose lowering of a heavy atom would put deposition further downhill. No rate or simulation uses it. Against the tabulated enthalpies of 12 reductions of gaseous halides and oxides by H₂, the mean absolute error was 0.46 eV (20% of the mean size) in ωB97M-V, 0.55 (23%) in ωB97M(2) and 0.35 (15%) in CCSD(T). So ωB97M-V missed our pass mark (0.5 eV and 15%). On the 26 reactions by which the slabs' methods were checked, the mean absolute error was 0.72 eV (21% of the mean size) in ωB97M-V, 0.85 (25%) in ωB97M(2) and 0.32 (9.4%) in CCSD(T). On the 3 that burn ligands, the mean absolute error was 1.68 eV (2.7% of the mean size) in ωB97M-V, 1.68 (2.7%) in ωB97M(2) and 0.32 (2.1%) in CCSD(T) (on the 1 that gave a value). No scored case had Rh or Ir.", "enthalpy_at_25_°C_eV": {"CCSD(T)": 3.69, "ωB97M-V": 3.74, "ωB97M(2)": 4.17}}}, "doses": [{"dose": "WCl5", "sum": "WCl5(g) → W(s) + 5 Cl*", "steps": [{"step": "WCl5(g) → WCl5*", "rev-vdW-DF2": [-5.7, 0.0, 3.6, 3.6, 3.6], "r²SCAN+rVV10": [-6.14, 0.0, 3.6, 3.6, 3.6], "optB88-vdW": [-5.54, 0.0, 3.6, 3.6, 3.6], "RPBE": [-3.6, 0.0, 3.6, 3.6, 3.6]}, {"step": "WCl5* → WCl4* + Cl*, with no saddle by assumption", "note": "Many starts of WCl5* fell apart as they relaxed on the learned potential PET-MAD, so the simulation lets it split and rejoin with no saddle, beside any path that has one. DFT didn't test that.", "reaction_energy_eV": {"rev-vdW-DF2": -0.87, "r²SCAN+rVV10": -0.96, "optB88-vdW": -0.84, "RPBE": -0.74}}, {"step": "WCl4* → WCl3* + Cl*", "note": "In DFT further bonds parted beyond its top.", "rev-vdW-DF2": [-0.52, 0.02, 12.6, 12.6, 12.6], "r²SCAN+rVV10": [-0.58, 0.0, 12.8, 12.8, 12.8], "optB88-vdW": [-0.53, 0.03, 12.5, 12.5, 12.6], "RPBE": [-0.84, 0.07, 12.1, 12.2, 12.3], "bonds_at_the_saddle": "W–Cl 2.79 Å", "log10_prefactor": 12.8}, {"step": "WCl3* → WCl2* + Cl*", "rev-vdW-DF2": [-0.89, 0.41, 8.5, 9.3, 9.8], "r²SCAN+rVV10": [-1.0, 0.43, 8.3, 9.1, 9.6], "optB88-vdW": [-0.84, 0.41, 8.5, 9.3, 9.8], "RPBE": [-0.68, 0.56, 6.9, 7.9, 8.6], "bonds_at_the_saddle": "W–Cl 2.46 Å", "log10_prefactor": 12.8}, {"step": "WCl2* → WCl* + Cl*", "rev-vdW-DF2": [0.08, 0.74, 5.3, 6.7, 7.7], "r²SCAN+rVV10": [-0.05, 0.8, 4.7, 6.2, 7.3], "optB88-vdW": [0.09, 0.75, 5.3, 6.7, 7.7], "RPBE": [-0.1, 0.79, 4.8, 6.3, 7.3], "bonds_at_the_saddle": "W–Cl 3.09 Å", "log10_prefactor": 13.2}, {"step": "WCl* → W* + Cl*", "rev-vdW-DF2": [-0.03, 0.47, 7.5, 8.4, 9.0], "r²SCAN+rVV10": [-0.03, 0.55, 6.6, 7.6, 8.3], "optB88-vdW": [0.03, 0.49, 7.3, 8.2, 8.8], "RPBE": [0.32, 0.77, 4.3, 5.7, 6.7], "bonds_at_the_saddle": "W–Cl 2.92 Å", "log10_prefactor": 12.5}, {"step": "W* → W(s)", "reaction_energy_eV": {"rev-vdW-DF2": -1.3, "r²SCAN+rVV10": -1.36, "optB88-vdW": -1.22, "RPBE": -1.2}}]}, {"dose": "(CH3)3CNH2", "sum": "5/6 (CH3)3CNH2(g) + 5 Cl* → 5/6 CH3CCH(g) + 5/6 HCN(g) + 5 HCl(g)", "steps": [{"step": "(CH3)3CNH2(g) → (CH3)3CNH2*", "times": "5/6", "rev-vdW-DF2": [-1.41, 0.0, 5.0, 4.9, 4.9], "r²SCAN+rVV10": [-1.6, 0.0, 5.0, 4.9, 4.9], "optB88-vdW": [-1.46, 0.0, 5.0, 4.9, 4.9], "RPBE": [-0.43, 0.0, 4.7, 4.2, 3.8]}, {"step": "(CH3)3CNH2* → CH3C(CH2)(CH3)NH2* + H*", "times": "5/6", "rev-vdW-DF2": [-0.66, 0.59, 7.3, 8.1, 8.7], "r²SCAN+rVV10": [-0.83, 0.58, 7.4, 8.2, 8.8], "optB88-vdW": [-0.55, 0.68, 6.3, 7.3, 8.1], "RPBE": [-0.38, 0.79, 5.1, 6.4, 7.2], "bonds_at_the_saddle": "C–H 1.50 Å", "log10_prefactor": 13.3}, {"step": "CH3C(CH2)(CH3)NH2* → CH3C(CH)(CH3)NH2* + H*", "times": "5/6", "rev-vdW-DF2": [-0.73, 0.48, 10.0, 10.5], "r²SCAN+rVV10": [-0.89, 0.46, 9.6, 10.2, 10.7], "optB88-vdW": [-0.65, 0.57, 8.4, 9.2, 9.8], "RPBE": [-0.62, 0.61, 8.0, 8.9, 9.6], "bonds_at_the_saddle": "C–H 1.51 Å", "log10_prefactor": 14.3}, {"step": "CH3C(CH)(CH3)NH2* → CH3C(C)(CH3)NH2* + H*", "times": "5/6", "rev-vdW-DF2": [-0.72, 0.24, 11.4, 11.8, 12.0], "r²SCAN+rVV10": [-0.89, 0.24, 11.4, 11.8, 12.0], "optB88-vdW": [-0.69, 0.25, 11.3, 11.6, 11.9], "RPBE": [-0.77, 0.25, 11.3, 11.6, 11.8], "bonds_at_the_saddle": "C–H 1.63 Å", "log10_prefactor": 13.8}, {"step": "CH3C(C)(CH3)NH2* → CH3C(C)CH3* + NH2*", "times": "5/6", "rev-vdW-DF2": [-0.57, 0.83, 5.5, 6.9, 7.9], "r²SCAN+rVV10": [-0.58, 0.83, 5.4, 6.9, 7.9], "optB88-vdW": [-0.59, 0.82, 5.5, 6.9, 7.9], "RPBE": [-0.51, 0.93, 4.4, 6.0, 7.2], "bonds_at_the_saddle": "C–N 1.96 Å", "log10_prefactor": 14.2}, {"step": "CH3C(C)CH3* → CH3C(C)CH2* + H*", "times": "5/6", "rev-vdW-DF2": [-0.7, 0.48, 8.7, 9.3, 9.8], "r²SCAN+rVV10": [-0.88, 0.4, 10.0, 10.4], "optB88-vdW": [-0.57, 0.57, 7.6, 8.5, 9.1], "RPBE": [-0.53, 0.63, 7.1, 8.0, 8.7], "bonds_at_the_saddle": "C–H 1.44 Å", "log10_prefactor": 13.5}, {"step": "CH3C(C)CH2* → CH3C(C)CH* + H*", "times": "5/6", "rev-vdW-DF2": [-0.56, 0.4, 10.4, 10.9, 11.3], "r²SCAN+rVV10": [-0.77, 0.4, 10.3, 10.9, 11.3], "optB88-vdW": [-0.49, 0.43, 10.1, 10.7, 11.1], "RPBE": [-0.58, 0.38, 10.6, 11.1, 11.5], "bonds_at_the_saddle": "C–H 1.53 Å", "log10_prefactor": 14.4}, {"step": "CH3C(C)CH* → CH3CC* + CH*", "times": "5/6", "rev-vdW-DF2": [-1.24, 0.39, 8.7, 9.9], "r²SCAN+rVV10": [-1.44, 0.39, 8.7, 9.9], "optB88-vdW": [-1.21, 0.42, 8.4, 9.1, 9.7], "RPBE": [-1.23, 0.49, 7.7, 8.6, 9.2], "bonds_at_the_saddle": "C–C 1.84 Å", "log10_prefactor": 12.8}, {"step": "NH2* → NH* + H*", "times": "5/6", "rev-vdW-DF2": [-0.98, 0.58, 9.0, 9.8, 10.3], "r²SCAN+rVV10": [-1.17, 0.51, 9.7, 10.3, 10.8], "optB88-vdW": [-0.92, 0.66, 8.1, 9.0, 9.7], "RPBE": [-0.89, 0.66, 8.2, 9.1, 9.7], "bonds_at_the_saddle": "N–H 1.23 Å", "log10_prefactor": 14.8}, {"step": "NH* → H* + N*", "times": "5/6", "rev-vdW-DF2": [-0.22, 1.24, 1.7, 3.7, 5.2], "r²SCAN+rVV10": [-0.34, 1.28, 1.3, 3.4, 4.9], "optB88-vdW": [-0.2, 1.29, 1.2, 3.3, 4.8], "RPBE": [-0.24, 1.24, 1.7, 3.7, 5.2], "bonds_at_the_saddle": "N–H 1.36 Å", "log10_prefactor": 14.7}, {"step": "CH3CC* + H* → CH3CCH*", "times": "5/6", "rev-vdW-DF2": [0.02, 1.15, 1.6, 3.7, 5.2], "r²SCAN+rVV10": [0.12, 1.32, -0.3, 2.2, 3.9], "optB88-vdW": [0.0, 1.15, 1.6, 3.7, 5.2], "RPBE": [0.02, 1.18, 1.2, 3.4, 5.0], "bonds_at_the_saddle": "C–H 1.67 Å", "log10_prefactor": 13.8}, {"step": "CH3CCH* → CH3CCH(g)", "times": "5/6", "rev-vdW-DF2": [4.42, 4.42, -28.8, -20.7, -15.0], "r²SCAN+rVV10": [4.91, 4.91, -34.0, -25.0, -18.7], "optB88-vdW": [4.23, 4.23, -26.8, -19.1, -13.6], "RPBE": [3.52, 3.52, -19.2, -12.8, -8.3], "log10_prefactor": 18.1}, {"step": "CH* + N* → HCN*", "times": "5/6", "rev-vdW-DF2": [0.8, 1.77, -6.0, -2.7, -0.4], "r²SCAN+rVV10": [0.92, 1.96, -8.1, -4.4], "optB88-vdW": [0.84, 1.75, -5.8, -2.6, -0.3], "RPBE": [0.83, 1.8, -6.4, -3.0, -0.7], "bonds_at_the_saddle": "C–N 2.00 Å", "log10_prefactor": 12.8}, {"step": "HCN* → HCN(g)", "times": "5/6", "rev-vdW-DF2": [3.62, 3.62, -20.9, -14.3, -9.6], "r²SCAN+rVV10": [4.06, 4.06, -25.6, -18.1, -12.9], "optB88-vdW": [3.44, 3.44, -19.0, -12.7, -8.3], "RPBE": [2.87, 2.87, -12.9, -7.7, -4.0], "log10_prefactor": 17.5}, {"step": "Cl* + H* → HCl*", "times": "5", "rev-vdW-DF2": [2.37, 2.38, -10.8, -6.2, -2.9], "r²SCAN+rVV10": [2.64, 2.66, -13.6, -8.5, -4.9], "optB88-vdW": [2.33, -10.2, -5.7, -2.5], "RPBE": [2.18, 2.19, -8.7, -4.5, -1.5], "bonds_at_the_saddle": "Cl–H 1.32 Å", "log10_prefactor": 14.8}, {"step": "HCl* → HCl(g)", "times": "5", "rev-vdW-DF2": [0.34, 0.34, 10.9, 11.4, 11.7], "r²SCAN+rVV10": [0.43, 0.43, 10.0, 10.6, 11.1], "optB88-vdW": [0.35, 0.35, 10.8, 11.3, 11.6], "RPBE": [-0.07, 0.0, 13.0, 13.1, 13.1], "log10_prefactor": 14.4}]}]}, "competing_reactions": {"fastest_steps_of_each_reactant_and_ligand": {"WCl5*": [{"step": "WCl5* → WCl4* + Cl*, with no saddle by assumption", "values": "as above"}, {"step": "WCl5* → WCl4* + Cl*", "rev-vdW-DF2": [-0.87, 0.1, 11.7, 11.9, 12.0], "r²SCAN+rVV10": [-0.96, 0.07, 12.1, 12.2, 12.3], "optB88-vdW": [-0.84, 0.11, 11.6, 11.8, 12.0], "RPBE": [-0.74, 0.13, 11.4, 11.6, 11.8], "bonds_at_the_saddle": "W–Cl 2.78 Å", "log10_prefactor": 12.8}, {"step": "WCl5* + H* → WCl4* + HCl*", "note": "Its top isn't a converged saddle, but is held where a learned potential's was.", "rev-vdW-DF2": [1.51, -5.0], "r²SCAN+rVV10": [1.68, 2.44, -10.7, -6.0, -2.8], "optB88-vdW": [1.48, 2.29, -9.0, -4.7, -1.6], "RPBE": [1.44, 2.26, -8.7, -4.4, -1.4], "log10_prefactor": 15.4}, {"step": "WCl5* → WCl5(g)", "rev-vdW-DF2": [5.7, 5.7, -41.7, -31.3, -24.0], "r²SCAN+rVV10": [6.14, 6.14, -46.4, -35.2, -27.3], "optB88-vdW": [5.54, 5.54, -40.0, -29.9, -22.8], "RPBE": [3.6, 3.6, -19.3, -12.8, -8.3], "log10_prefactor": 18.8}], "(CH3)3CNH2*": [{"step": "(CH3)3CNH2* → CH3C(CH2)(CH3)NH2* + H*", "values": "as above"}, {"step": "(CH3)3CNH2* → (CH3)3CNH2(g)", "rev-vdW-DF2": [1.41, 1.41, 2.7, 5.2, 6.9], "r²SCAN+rVV10": [1.6, 1.6, 0.7, 3.5, 5.5], "optB88-vdW": [1.46, 1.46, 2.2, 4.7, 6.5], "RPBE": [0.43, 0.43, 13.0, 13.1, 13.1], "log10_prefactor": 17.6}]}, "the_precursor_alone": {"about": "One dose and purge of the precursor on the clean face at 400 °C, in rev-vdW-DF2's simulation.", "gases_given_off_less_taken_up_per_nm2": {"WCl5(g)": -5.9, "WCl4(g)": 4.0, "Cl2(g)": 1.4}, "left_on_each_nm2": {"Cl*": 10}, "doubt": "For its gases to leave at 400 °C, the model's crowding has to weaken their binding: WCl4's by at least 2.8 eV and Cl2's by at least 3.4 eV. On a real face they may stay, or react in another way.", "one_of_its_routes": "WCl5(g) → WCl4(g) + Cl*", "steps": [{"step": "WCl5(g) → WCl5*", "values": "as above"}, {"step": "WCl5* → WCl4* + Cl*, with no saddle by assumption", "values": "as above"}, {"step": "WCl4* → WCl4(g)", "rev-vdW-DF2": [5.45, 5.45, -38.6, -28.6, -21.7], "r²SCAN+rVV10": [5.6, 5.6, -40.1, -29.9, -22.8], "optB88-vdW": [5.3, 5.3, -36.9, -27.3, -20.5], "RPBE": [3.36, 3.36, -16.3, -10.2, -6.0], "log10_prefactor": 19.3}]}, "by_thermodynamics": {"about": "Each reactant's most favourable overall reaction by itself or with the film, whatever its rate, among the calculated solids and this network's gases, by rev-vdW-DF2's free energy at 300 °C.", "WCl5": "none", "(CH3)3CNH2": {"reaction": "6 W(s) + (CH3)3CNH2(g) → W2N(s) + 4 WC(s) + 11/2 H2(g)", "electronic energy, and free energy at 200, 300 and 400 °C with each gas at 1 bar, in eV": {"rev-vdW-DF2": [-0.35, -3.87, -4.34, -4.81], "r²SCAN+rVV10": [0.3, -3.22, -3.69, -4.16], "optB88-vdW": [-0.29, -3.8, -4.27, -4.75], "RPBE": [1.54, -1.97, -2.44, -2.92]}, "agreement": "The functionals agree on the sign at 300 °C, where they differ by up to 1.90 eV, or 52% of its mean size."}}, "decomposition_in_the_gas": {"method": "Single points in Gaussian bases in our DFT code, on PBE0-D3(BJ) structures, for the single steps that a search with the learned potential OrbMol-v2 found likeliest. Saddles have transition-state theory's rates, and bonds that break without one a ceiling, from rejoining at every collision. The rates are for 10 Pa of the vapour in 100 Pa of N2, and are forward ones alone, so less is lost where the products rejoin. Surfaces, chains and routes of several steps aren't counted, and can be far faster. Against 5 measured rates of silanes' and aluminium alkyls' eliminations at high pressure, the rates were off by a mean factor of 18.1 in ωB97M-V, 19.8 in PBE0-D3(BJ) and 86.0 in r²SCAN-D4. As free-energy barriers, in ωB97M-V, 8 differences between them of over 0.2 eV (0.68 on average) were 29% off, and 100% had the right sign. So ωB97M-V missed our pass mark (tenfold, with differences under 50% off and 85% right in sign). No transition metal's rate was checked, nor the slowing at low pressure. These rates aren't in the simulation.", "WCl5": {"fastest_at_400_°C": "WCl5 → WCl4 + Cl", "log10 of a ceiling on the calculated channels' forward rate per second at 200, 300 and 400 °C": {"ωB97M-V": [-11.3, -6.5, -3.4], "PBE0-D3(BJ)": [-12.7, -7.7, -4.2], "r²SCAN-D4": [-14.1, -8.8, -5.2], "ωB97M(2)": [-12.9, -7.8, -4.4], "CCSD(T)": [-11.7, -6.9, -3.6]}}, "(CH3)3CNH2": {"fastest_at_400_°C": "(CH3)3CNH2 → CH3C(CH3)NH2 + CH3", "log10 of a ceiling on the calculated channels' forward rate per second at 200, 300 and 400 °C": {"ωB97M-V": [-17.9, -11.6, -7.0], "PBE0-D3(BJ)": [-16.1, -9.9, -5.6], "r²SCAN-D4": [-13.8, -7.9, -3.9], "ωB97M(2)": [-18.6, -12.3, -7.6], "CCSD(T)": [-18.3, -11.8, -7.1]}}}}, "simulated_growth": {"about": "Simulated every 25 °C. Growth is the metal's atoms a nm² in the last cycle, and counts from 0.15. It's unlimited, as in chemical vapour deposition, if it's over 30 or if a dose of the precursor by itself still deposits over a quarter as much after 200 to 1,900 s of it, on the shared steps, which lack any traps or routes that this cycle's add. That deposit may then still be changing, by tenfold or more. What one reactant deposits otherwise is named at about that share, and etching is a net loss of the metal. Such rates assume an endless supply of gas. Self-limited growth needn't be saturated, since the cycle may clear the residues that stop a reactant by itself. A window is where growth is self-limited, the metal's share of the deposit is within 9 at.% of the film's, the precursor doesn't go on depositing with its residues, and no foreign solid is named. One is named only if it's favoured at the end of every dose (in unlimited growth, of the precursor's), among the elements and the incomplete set of compounds, nearly all binary, that were calculated. The face also has to hold over one atom a nm² of each of its foreign elements, even if only in whole ligands, so a solid may be favoured within a window too. Of several, the one that gains most for each of its atoms is named, though another may be more stable. All four functionals put every checked deposition from a halide, a carbonyl or RuO4 too far uphill, by about half of its enthalpy's mean size, so a lack of growth, or etching, may be false even where they agree.", "doubt": "WCl4 leaves as fast as its vapour pressure in the model allows at 125 °C in rev-vdW-DF2; 75 °C in r²SCAN+rVV10; 150 °C in optB88-vdW. That rate is an upper bound, and the pressure can be several powers of ten off, so any etching, onset or end of growth there is unsure. Up to 400 °C the film is etched as WCl4 in only some functionals (375 to 400 °C in RPBE), so that may be their error.", "rev-vdW-DF2": {"outcomes": {"50 to 125 °C": "no growth of W", "150 to 175 °C": "no growth of W, with solid WCl4 favoured", "200 to 275 °C": "no growth of W, with solid WCl3 favoured", "300 to 575 °C": "no growth of W", "600 to 650 °C": "no growth of W, with solid WC favoured"}, "°C": [100, 150, 200, 250, 300, 350, 400], "W in a cycle": [0, 0, 0, 0, 0, 0, 0], "W from the precursor alone": [0, 0, 0, 0, 0, 0, 0], "still_changing_in_the_last_cycle": "625 to 650 °C", "at_400_°C_where_the_cycles_give_no_growth": {"left_on_each_nm2": {"Cl*": 10}}}, "r²SCAN+rVV10": {"outcomes": {"50 to 100 °C": "no growth of W", "125 °C": "no growth of W, with solid WCl4 favoured", "150 to 250 °C": "no growth of W, with solid WCl3 favoured", "275 to 350 °C": "no growth of W, with solid WCl2 favoured", "375 to 575 °C": "no growth of W", "600 to 650 °C": "no growth of W, with solid WC favoured"}, "°C": [100, 150, 200, 250, 300, 350, 400], "W in a cycle": [0, 0, 0, 0, 0, 0, 0], "W from the precursor alone": [0, 0, 0, 0, 0, 0, 0], "still_changing_in_the_last_cycle": "625 to 650 °C", "at_400_°C_where_the_cycles_give_no_growth": {"left_on_each_nm2": {"Cl*": 10}}}, "optB88-vdW": {"outcomes": {"50 to 150 °C": "no growth of W", "175 °C": "no growth of W, with solid WCl2 favoured", "200 to 325 °C": "no growth of W, with solid WCl3 favoured", "350 to 450 °C": "no growth of W", "475 to 550 °C": "etching", "575 to 625 °C": "etching, with solid WC favoured", "650 °C": "no growth of W, with solid WC favoured"}, "°C": [100, 150, 200, 250, 300, 350, 400], "W in a cycle": [0, 0, 0, 0, 0, 0, 0], "W from the precursor alone": [0.0057, 0.015, 0, 0, 0, 0, 0], "still_changing_in_the_last_cycle": "600 to 650 °C", "at_400_°C_where_the_cycles_give_no_growth": {"left_on_each_nm2": {"Cl*": 10}}}, "RPBE": {"outcomes": {"50 to 350 °C": "no growth of W", "375 to 625 °C": "etching", "650 °C": "etching, with solid WC favoured"}, "°C": [100, 150, 200, 250, 300, 350, 400], "W in a cycle": [0, 0, 0, 0, 0, -0.12, -0.49], "W from the precursor alone": [0, 0, 0, 0, 0, -0.014, -0.4], "still_changing_in_the_last_cycle": "600 to 650 °C", "at_350_°C_where_the_cycles_give_no_growth": {"left_on_each_nm2": {"Cl*": 8.6}}}, "rev-vdW-DF2, if every adsorbate crowds every other": {"50 to 125 °C": "no growth of W", "150 to 175 °C": "no growth of W, with solid WCl4 favoured", "200 to 275 °C": "no growth of W, with solid WCl3 favoured", "300 to 575 °C": "no growth of W", "600 to 650 °C": "etching"}, "rev-vdW-DF2, if a metal atom can join or leave the film with one halogen, as at a kink": {"50 to 125 °C": "no growth of W", "150 to 175 °C": "no growth of W, with solid WCl4 favoured", "200 to 275 °C": "no growth of W, with solid WCl3 favoured", "300 to 550 °C": "no growth of W", "575 °C": "etching", "600 to 625 °C": "etching, with solid WC favoured", "650 °C": "no growth of W, with solid WC favoured"}}, "one_simulated_cycle": {"about": "Cycle 25 of rev-vdW-DF2's simulation at 400 °C, on each nm². Only the largest amounts are given.", "doses": [{"dose": "WCl5", "gases_given_off_less_taken_up": {"WCl4(g)": 2.8, "WCl5(g)": -2.8, "Cl2(g)": 1.4}, "left_after_its_purge": {"Cl*": 10}}, {"dose": "(CH3)3CNH2", "gases_given_off_less_taken_up": {}, "left_after_its_purge": {"Cl*": 10}}]}, "simulated_window_up_to_400_°C": {"rev-vdW-DF2": "none", "r²SCAN+rVV10": "none", "optB88-vdW": "none", "RPBE": "none", "agreement": "No functional has one.", "rev-vdW-DF2, if every adsorbate crowds every other": "none", "rev-vdW-DF2, if a metal atom can join or leave the film with one halogen, as at a kink": "none"}}